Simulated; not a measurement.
{"fragment": "SiH3N(CH3)2", "formula": "SiC2H9N", "covered_by": "Me-amd*, 5 in the cell, or 3.2 a nm²", "abbreviations": {"Me-amd": "N,N'-dimethylacetamidinate, C4H9N2"}, "face": "CoSi(100)", "about": "Part of a network of reactions for the thermal atomic layer deposition of CoSi on itself. The slab was cut from the crystal at rev-vdW-DF2's lattice (a = 4.419 Å), and is 7.5 Å thick, with its lowest 50% of atoms held and Co and Si outermost. In rev-vdW-DF2 it had the lowest surface energy, by only 1 to 3%, of 29 endings of 6 low-index faces that aren't polar, each in its smallest cell, at chemical potentials midway between those of the film's equilibria with its two neighbouring solids. In rev-vdW-DF2's tests of this slab with Cl, CO and an adatom, a finer k-mesh than the energies' moved an energy of adsorption by up to 0.008 eV (0.5%), a wider cell (where the site was the same) by 0.005 eV (0.3%), and more held layers by 0.01 eV (0.7%), where the percentages are of those energies' mean size. The clean slab has no moment in rev-vdW-DF2, but r²SCAN+rVV10 has a magnetic state that is 20 meV an atom lower, which isn't used.", "method": "Plane-wave PAW DFT in our DFT code. rev-vdW-DF2 made the structures and vibrations, from starts that learned potentials proposed, and r²SCAN+rVV10, optB88-vdW and RPBE are single points on those structures. optB88-vdW is close kin to rev-vdW-DF2, so their agreement shows little. RPBE has no dispersion, so it binds large fragments too weakly, to the slab and to each other. A star marks what is adsorbed. Energies are electronic, with no zero-point energy unless they say so. PET-MAD ran with D3 dispersion. The slab is Co64Si64, with its lowest 64 atoms held, in a cell of 1.56 nm² by 27.5 Å, with a dipole correction. Its k-mesh is 2×2 shifted for structures and 2×2 shifted for energies, which are extrapolated from a Gaussian smearing of 0.2 eV. Each energy had a search for lower electronic states. rev-vdW-DF2's also tested for a magnet, and the other methods have spin only where it found one. In a bond or a structure the slab's atoms are marked (s) and the layer's (l), and z is from the slab's highest atom under the layer alone. Atoms count as bonded within 1.22 times the sum of their covalent radii plus 0.1 Å, and hollows of different stacking aren't told apart. Wavenumbers are with the slab held still, so by the reduced mass the stretch of a bond to one of its atoms is too low, by up to about half where that atom is much the lighter. The layer is held still too, so the stretch of a heavy atom's bond to one of its light atoms can be several times too low. The layer's copies are spectators, and whatever the equation names is added to them. Every structure has that same count, which stay whole on the slab but are arranged anew, and its energy is taken against the layer alone, as its own search arranged it, which needn't be the lowest way. What is added can squeeze the spectators into the rest of a small cell, which can cost more than on a wide face at this coverage. Only a metal atom that is added, bare or in a complex, may bond to spectators, and not if one of its ligands is their like. Any other bond to one counts as another species, and so as another step. Whether such a layer would form, or last at a process's temperature, isn't tested here.", "the_layer_alone_in_rev-vdW-DF2": {"copies_by_their_bonds": {"N to 1 Co; N to 1 Si": 5}}, "known_errors": ["Against 9 binding energies of H, O and small molecules on Ru, Rh and Ir, derived from measurements, the mean absolute error was 0.33 eV (29% of the mean size) in rev-vdW-DF2, 0.49 (43%) in r²SCAN+rVV10, 0.33 (29%) in optB88-vdW and 0.29 (25%) in RPBE. In rev-vdW-DF2, all of them were too strong. RPBE's error is mostly that of NH₃ and two alkanes, which it binds too weakly or not at all. In rev-vdW-DF2, 7 differences between them of over 0.2 eV (0.61 on average) were 25% off, and 100% had the right sign. So rev-vdW-DF2 missed our pass mark (0.2 eV and 25%, with differences under 50% off and 85% right in sign). Trends between faces are barely tested. No measured case had a halogen, a precursor or a large ligand, or was on Mo or a compound.", "That check is of clean faces. Among spectators only two values were checked, water's binding among O on Ru and CO's barrier to burning among O on Rh (with 0.44 of a layer, against the measured 0.5), and the mean absolute error was 0.18 eV (20% of the mean size) in rev-vdW-DF2, 0.33 (37%) in r²SCAN+rVV10, 0.18 (21%) in optB88-vdW and 0.27 (30%) in RPBE. These are too few for a pass.", "A lower arrangement may exist. A fragment that is no step's reactant has seldom had such a start.", "Of 161 random states and tops on covered faces, a search twice as long from another seed found one lower by over 0.1 eV for 29 (18%), by 1.12 eV at most, and only a higher one for 25. It found one for 1 of the 2 that had none.", "In 14 random cases with no spin in the narrower cells, VASP's r²SCAN+rVV10 gave the saddles' heights over their two ends within 0.008 eV of this program's on average (1.0% of their mean size), and 0.04 eV at worst."], "search": "The learned potential PET-MAD relaxed 56 starts, and then 48 changes to the lowest. The starts brought the free molecule down onto the layer or into a hole in it, or took its poses from the clean face, so a lower form may lie behind a barrier. Some were set aside, as it broke up (8 starts); it bonded to a spectator (2 starts); a spectator broke up (1 start); a spectator rose out of contact with the slab (1 start). Another learned potential relaxed the lowest again. DFT relaxed 5 of the proposed structures.", "reaction": "SiH3N(CH3)2(g) → SiH3N(CH3)2*", "its_energy_eV": {"covered": {"rev-vdW-DF2": -0.5, "r²SCAN+rVV10": -0.82, "optB88-vdW": -0.52, "RPBE": 1.29, "range": "2.11 eV, 270% of their mean size (0.32 eV without RPBE)", "signs": "differ, but only by RPBE's"}, "clean": {"rev-vdW-DF2": -2.05, "r²SCAN+rVV10": -2.34, "optB88-vdW": -1.97, "RPBE": -0.81}}, "rise_from_the_clean_face_eV": {"rev-vdW-DF2": 1.55, "r²SCAN+rVV10": 1.52, "optB88-vdW": 1.45, "RPBE": 2.1, "range": "0.65 eV, 39% of their mean size (0.10 eV without RPBE)", "signs": "agree"}, "in_rev-vdW-DF2": {"bonded": "Si to 1 Co and 1 Si; H to 1 Co", "bonded_on_the_clean_face": "N to 1 Si; Si to 1 Co and 1 Si; H to 1 Co", "bonds_to_the_slab_Å": {"Si10–Co(s)": [2.33], "Si10–Si(s)": [2.6], "H12–Co(s)": [1.54]}, "own_bonds_Å": {"C1–N5": 1.45, "N5–C6": 1.44, "N5–Si10": 1.77, "Si10–H11": 1.53, "Si10–H12": 1.75, "Si10–H13": 1.5}, "bader_charge_e": -0.17, "bader_charges_e": {"C1": 0.35, "N5": -1.4, "C6": 0.36, "Si10": 2.31}, "work_function_eV": {"the_layer_alone": 2.56, "with_it": 2.64}, "wavenumbers_cm-1": "80 93 124 133 151 186 235 277 335 349 387 405 585 611 752 831 920 976 1005 1052 1084 1123 1182 1255 1386 1414 1423 1432 1444 1466 1785 1942 2044 2820 2830 2852 2866 3030 3082", "to_the_nearest_spectators_Å": ["H7–H(l) 1.89", "H11–H(l) 2.12", "N5–H(l) 2.23"], "structure_Å": "C1 0.00 0.00 4.53; H2 0.38 -0.86 3.97; H3 -0.83 -0.35 5.18; H4 0.81 0.36 5.20; N5 -0.42 1.06 3.63; C6 -0.83 2.23 4.36; H7 -1.24 2.98 3.68; H8 -1.61 1.99 5.12; H9 0.02 2.68 4.92; Si10 -0.85 0.63 1.96; H11 0.20 -0.48 1.83; H12 -0.96 2.31 1.49; H13 -2.09 -0.23 2.02; Si(s) 0.20 -0.16 -0.28; Co(s) -0.85 1.90 0.01; H(l) -1.33 4.63 2.76; H(l) 1.18 -2.36 1.73; H(l) 1.68 1.36 2.94"}, "notes": ["Some of the clean face's values are from a cell of another width."], "doubts": ["Some of these results are doubtful; see the notes after them."], "notes_on_the_results": {"doubts": ["On PET-MAD 12 of 56 starts of SiH3N(CH3)2* broke up, so it may split where it reaches the slab, as most of those starts put it in a ready hole in the layer. Its state is only the lowest that stayed whole.", "In rev-vdW-DF2 2 of 5 starts of SiH3N(CH3)2* on the clean face didn't stay as they were. The lowest of those became SiH2N(CH3)2* + H*, 0.10 eV below the given state, which may be short-lived.", "On PET-MAD 37 of 112 starts of SiH3N(CH3)2* on the clean face broke up, so it may split as it lands. Its state is only the lowest that stayed whole."]}, "run_times": ["a search for a fragment's layers with the learned potential PET-MAD (248 atoms): 10,028 s on 16 vCPUs (AMD EPYC).", "anneals by molecular dynamics, and relaxations with a learned potential, and not DFT (203 atoms): 44 s on one shared H100.", "relaxations with a learned potential, and not DFT, 2 runs (203 to 216 atoms): 2 to 4 s each on one shared H100.", "rev-vdW-DF2 relaxation of a slab in our DFT code, 9 runs (203 to 216 atoms): 408 to 2,036 s each on 16 vCPUs (AMD EPYC, Intel Xeon).", "rev-vdW-DF2 single point on a slab in our DFT code, with a search for lower electronic states, 7 runs (203 to 216 atoms): 77 to 5,404 s each on 16 vCPUs (AMD EPYC, Intel Xeon).", "a search for a fragment's poses with the learned potential PET-MAD (141 atoms): 1,476 s on 16 vCPUs (AMD EPYC).", "a search for a fragment's poses among spectators with the learned potential PET-MAD (216 atoms): 2,743 s on 16 vCPUs (AMD EPYC).", "r²SCAN+rVV10 single point on a slab in our DFT code, with a search for lower electronic states, 4 runs (203 to 216 atoms): 268 to 734 s each on 16 vCPUs (AMD EPYC, Intel Xeon).", "optB88-vdW single point on a slab in our DFT code, with a search for lower electronic states, 4 runs (203 to 216 atoms): 85 to 118 s each on 16 vCPUs (AMD EPYC).", "RPBE single point on a slab in our DFT code, with a search for lower electronic states, 4 runs (203 to 216 atoms): 68 to 136 s each on 16 vCPUs (AMD EPYC, Intel Xeon).", "rev-vdW-DF2 force constants of an adsorbate by finite differences in our DFT code, 3 runs (216 atoms): 943 to 1,104 s each on 16 vCPUs (AMD EPYC, Intel Xeon).", "rev-vdW-DF2 relaxation with a molecule's height held in our DFT code, with the learned potential PET-MAD choosing the steps, 2 runs (216 atoms): 486 to 637 s each on 16 vCPUs (AMD EPYC)."]}